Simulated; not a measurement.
{"formula": "Na2MgPdH6", "space_group": "P4/mmm", "property": "orbital make-up of the electronic states", "method": {"name": "r²SCAN, with Löwdin's projections of the states", "program": "our DFT code", "known_error": "In our tests on 61 crystals, our DFT code and VASP agreed within 0.05 eV on a centre and 1 point on a share nine times in ten, but another choice of orbitals often changes a share by 10 to 60% of itself, and typically moves a centre by 0.1 eV, or by 0.3 for an early metal's d and 0.7 for a metal's p."}, "notes": ["Our DFT code projects the states on free atoms' orbitals, made orthogonal by Löwdin's method, and our own script averages over energy, so counts and shares are approximate.", "A shell's centre is the mean energy of the middle 80% of its filled states, over all its element's atoms, and its marks are the means around their 10% and 90% points. Its count includes its share of the bonds, so a formally empty shell has one too.", "Energies are from the Fermi level, and states are counted down to −12 eV. A shell may have gaps between its marks, so its centre is a mean and needn't be a level. Weight in a distant band can pull a mark far out, and the centre too.", "Densities of states are of both spins, and are converged to about 5%, except beside narrow peaks and in dips. Those at the Fermi level are averaged over about 0.1 eV, so beside a steep edge they take in its tail.", "The rest of the states lies in shells that aren't named, such as most elements' outer s, or in no orbital, as between the atoms. Most metals' empty p shells aren't projected on, so their neighbours' counts and shares take in part of that weight."], "values": {"filled_shells": {"Pd 4d": {"electrons_per_atom": 9.2, "centre_eV": -4.33, "lower_mark_eV": -6.9, "upper_mark_eV": -2.8}, "H 1s": {"electrons_per_atom": 1.5, "centre_eV": -5.26, "lower_mark_eV": -7.7, "upper_mark_eV": -2.7}}, "states_at_the_fermi_level_per_eV_per_atom": 0.074, "mean_states_per_eV_per_atom_in_ranges_from_the_fermi_level": {"−1.5 to 0 eV": 0.06, "−0.3 to 0 eV": 0.066, "0 to 0.3 eV": 0.098, "0 to 1.5 eV": 0.098}, "shares_at_the_fermi_level_percent": {"H 1s": 49, "Pd 4d": 32, "the rest": 19}, "states_at_the_fermi_level_per_eV_per_atom_of_its_element": {"Pd 4d": 0.24, "H 1s": 0.061}}, "structure": {"cell": {"a": 3.743, "c": 7.29}, "sites": [["Na", "2g", 0, 0, 0.273], ["Mg", "1c", 0.5, 0.5, 0], ["Pd", "1d", 0.5, 0.5, 0.5], ["H", "2e", 0, 0.5, 0.5], ["H", "2f", 0, 0.5, 0], ["H", "2h", 0.5, 0.5, 0.2698]], "relaxed_in": "r²SCAN", "starting_structure": "a calculated one from the Alexandria database"}, "ground_state": {"method": "r²SCAN", "program": "our DFT code", "energy_above_hull_meV_per_atom": 32, "magnetic_order": "none"}, "notes_on_the_results": {"notes": ["Within 1.5 eV of the Fermi level the density of states, per eV and atom and averaged over about 0.1 eV, is highest (0.12) at +1.05 eV. Within 1.5 eV of the Fermi level it is lowest (0.056) at −1.15 eV."]}, "run_times": {"this_property": ["Our DFT code, r²SCAN single point with density of states (10 atoms, 500 k-points, 2,916-point k-mesh for the density of states): 8 s on 16 vCPUs (Intel Xeon)."]}}